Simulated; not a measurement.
{"formula": "CaNi2Zn3", "space_group": "P6/mmm", "property": "orbital make-up of the electronic states", "method": {"name": "r²SCAN, with Löwdin's projections of the states", "program": "our DFT code", "known_error": "In our tests on 61 crystals, our DFT code and VASP agreed within 0.05 eV on a centre and 1 point on a share nine times in ten, but another choice of orbitals often changes a share by 10 to 60% of itself, and typically moves a centre by 0.1 eV, or by 0.3 for an early metal's d and 0.7 for a metal's p."}, "notes": ["Our DFT code projects the states on free atoms' orbitals, made orthogonal by Löwdin's method, and our own script averages over energy, so counts and shares are approximate.", "A shell's centre is the mean energy of the middle 80% of its filled states, over all its element's atoms, and its marks are the means around their 10% and 90% points. Its count includes its share of the bonds, so a formally empty shell has one too.", "In our tests against measurement (in arXiv:1505.05245 and arXiv:2007.11150), r²SCAN put the d states of Zn and Cd 1.6 to 3.2 eV too high.", "Energies are from the Fermi level, and states are counted down to −12 eV, or −17 for Zn 3d. A shell may have gaps between its marks, so its centre is a mean and needn't be a level. Weight in a distant band can pull a mark far out, and the centre too.", "Densities of states are of both spins, and are converged to about 5%, except beside narrow peaks and in dips. Those at the Fermi level are averaged over about 0.1 eV, so beside a steep edge they take in its tail.", "The empty d shell of Ca is projected on for the shares, and not for the counts.", "The d shell of Ca is wide enough to take in part of the neighbours' states, so its weight at the Fermi level can be too high.", "The remaining notes are on the crystal's structure and ground state.", "A crystal with this formula and space group has been made, but this one began from another, predicted structure, and needn't have the same arrangement of atoms."], "caution": "Some of these results are doubtful; see the notes after them.", "values": {"filled_shells": {"Ni 3d": {"electrons_per_atom": 9.1, "centre_eV": -1.69, "lower_mark_eV": -2.7, "upper_mark_eV": -0.9}, "Zn 3d": {"electrons_per_atom": 10.0, "centre_eV": -7.52, "lower_mark_eV": -8.0, "upper_mark_eV": -7.1}}, "states_at_the_fermi_level_per_eV_per_atom": 0.46, "mean_states_per_eV_per_atom_in_ranges_from_the_fermi_level": {"−1.5 to 0 eV": 0.97, "−0.3 to 0 eV": 0.44, "0 to 0.3 eV": 0.55, "0 to 1.5 eV": 0.47}, "shares_at_the_fermi_level_percent": {"Ni 3d": 35, "Ca 3d": 16, "Zn 3d": 1, "the rest": 48}, "states_at_the_fermi_level_per_eV_per_atom_of_its_element": {"Ca 3d": 0.44, "Ni 3d": 0.48, "Zn 3d": 0.011}}, "structure": {"cell": {"a": 5.219, "c": 3.912}, "sites": [["Ca", "1a", 0, 0, 0], ["Ni", "2c", "1/3", "2/3", 0], ["Zn", "3g", 0.5, 0, 0.5]], "relaxed_in": "r²SCAN", "starting_structure": "a calculated one from the Open Quantum Materials Database"}, "ground_state": {"method": "r²SCAN", "program": "our DFT code", "energy_above_hull_meV_per_atom": 19, "magnetic_order": "none"}, "notes_on_the_results": {"notes": ["Within 1.5 eV of the Fermi level the density of states, per eV and atom and averaged over about 0.1 eV, is highest (2.25) at −1.25 eV. It stays above half of that from −2.23 to −1.07 eV, which reaches beyond those 1.5 eV. Within 1.5 eV of the Fermi level it is lowest (0.33) at the upper end of that range.", "The rest of the states lies in shells that aren't named, such as most elements' outer s, or in no orbital, as between the atoms. At the Fermi level it is so large that the named shells are a poor description. Most metals' empty p shells aren't projected on, so their neighbours' counts and shares take in part of that weight.", "The remaining notes are on the crystal's structure and ground state.", "The crystal lies 19 meV per atom above another structure of this formula, one from the Materials Project in space group P6/mmm too but with its atoms arranged differently."]}, "run_times": {"this_property": ["Our DFT code, r²SCAN single point with density of states, 2 runs (6 atoms, 576 k-points, 3,825-point k-mesh for the density of states): 29 to 32 s each on 4 vCPUs.", "Of these, the runs added for the analysis of the shells (methods run: r²SCAN) used 1.9 vCPU-minutes.", "Of these, the runs added for the analysis of the Fermi level (methods run: r²SCAN) used 2.1 vCPU-minutes.", "A calculation may also rest on runs that weren't added for it."]}}